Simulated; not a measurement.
{"formula": "NaClO4·2H2O", "space_group": "P-1", "property": "refractive index and optical absorption", "method": {"name": "r²SCAN+rVV10 by independent particles, moved to HSE06's gap, without excitons, local fields, phonons or spin–orbit coupling", "program": "dft", "known_error": "In our tests on 54 crystals with direct gaps over 1.2 eV, it missed the refractive index measured below the gap by 3% on average, while Abbe numbers were about a quarter too high, and absorption near the edge was often only half the measured."}, "notes": ["Local fields would lower the index and the absorption most for light polarised perpendicular to its layers. In our tests on four layered semiconductors, that index less the one within the layers was 0.2 to 0.6 too high, so a large birefringence may be half the real one, and a small one many times too small or of the wrong sign.", "The onsets share the error of HSE06's gap. In our tests on 19 crystals other than halides to which it gave over 6 eV, HSE06 missed the measured gap, mostly an edge of absorption, by 0.65 eV on average, and was usually too narrow.", "The remaining notes are on the crystal's structure and ground state.", "The gap in r²SCAN+rVV10 is typically 20 to 30% too narrow, by our tests."], "values": {"refractive_index_at_long_wavelengths": 1.49, "electronic_permittivity": 2.22, "refractive_index_at_589_nm": 1.5, "refractive_index_at_589_nm_by_polarisation": {"nearly perpendicular to the bc plane": 1.49, "at 46° from b": 1.5, "at 20° from c": 1.51}, "birefringence_at_long_wavelengths": 0.028, "birefringence_at_589_nm": 0.028, "abbe_number": 80, "onset_of_direct_absorption_at_1_per_μm_eV": 8.16, "onset_above_band_gap_eV": 0.58, "onset_of_direct_absorption_at_10_per_μm_eV": 9.47, "direct_absorption_at_589_nm_per_μm": 0, "efficiency_of_an_ideal_solar_cell_0.5_μm_thick_by_direct_absorption_percent": 0.0}, "structure": {"cell": {"a": 6.012, "b": 6.895, "c": 7.399, "alpha": 63.9, "beta": 84.4, "gamma": 68.81}, "sites": [["Na", "2i", 0.2067, 0.1092, 0.0121], ["H", "2i", 0.1463, 0.6947, 0.3107], ["H", "2i", 0.2711, 0.6107, 0.1544], ["H", "2i", 0.4523, 0.1743, 0.6405], ["H", "2i", 0.4478, 0.929, 0.7257], ["Cl", "2i", 0.2218, 0.6451, 0.7242], ["O", "2i", 0.0303, 0.8432, 0.7263], ["O", "2i", 0.1612, 0.7465, 0.1664], ["O", "2i", 0.1542, 0.5675, 0.5929], ["O", "2i", 0.2816, 0.4581, 0.9269], ["O", "2i", 0.4335, 0.7068, 0.6528], ["O", "2i", 0.4529, 0.0439, 0.7661]], "relaxed_in": "r²SCAN+rVV10", "starting_structure": "a calculated one from the Materials Project"}, "ground_state": {"method": "r²SCAN+rVV10", "program": "dft", "energy_above_hull_meV_per_atom": 32, "magnetic_order": "none"}, "notes_on_the_results": {"notes": ["Every transition is moved up by 1.36 eV, which makes the least direct gap 7.67 eV, as in HSE06. The band gap in HSE06 is 7.58 eV, and without phonons nothing is absorbed between the two.", "The transition across r²SCAN+rVV10's least direct gap, at Γ, is weak: its Kane energy 2|p|²/m is 0.04 eV, as a mean over polarisations. That is summed over the 2 transitions within about 0.03 eV of the lowest. The first transition at that point whose mean Kane energy is 1 eV or more lies 1.86 eV higher.", "Direct absorption that is under 1 per μm, but can still matter in a thick piece, begins at the least direct gap of 7.67 eV.", "Some polarisation reaches 1 per μm at 8.07 eV, and at 8.62 eV all of them do, a spread of 0.55 eV. The first polarisation lies at 12° from a and the last at 38° from c, 84° apart.", "Up to 15 eV, the mean ε₂, smoothed, has peaks of 3.8 at 10.3 eV and 2.9 at 12.5 eV."]}, "run_times": {"this_property": ["HSE06 single point with band energies (24 atoms, 3×3×3 k-mesh, bands at 7 k-points): 16 s on 16 vCPUs (AMD EPYC).", "r²SCAN+rVV10 single point with independent-particle optics, 2 runs (24 atoms, 72 k-points): 16 s (1 k-point for the optics, 44 empty bands) and 2.4 min (65 empty bands) on 16 vCPUs (AMD EPYC).", "Together these used 47 vCPU-minutes."]}}